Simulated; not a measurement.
{"formula": "NaLa2GaS5", "space_group": "Cmc2_1", "property": "refractive index and optical absorption", "method": {"name": "r²SCAN by independent particles, moved to HSE06's gap, without excitons, local fields, phonons or spin–orbit coupling", "program": "dft", "known_error": "In our tests on 54 crystals with direct gaps over 1.2 eV, it missed the refractive index measured below the gap by 3% on average, while Abbe numbers were about a quarter too high, and absorption near the edge was often only half the measured."}, "notes": ["r²SCAN misplaces the f levels of La, so the transitions from or to them are unreliable.", "The onsets share the error of HSE06's gap. In our tests on 150 semiconductors to which it gave 1 to 4 eV, HSE06 missed the measured gap by 0.3 eV on average, and was up to about 1 eV too narrow in ionic ones.", "The remaining notes are on the crystal's structure and ground state.", "The gap in r²SCAN is typically 20 to 30% too narrow, by our tests."], "values": {"refractive_index_at_long_wavelengths": 2.47, "electronic_permittivity": 6.12, "refractive_index_at_589_nm": 2.64, "refractive_index_at_589_nm_by_polarisation": {"along a": 2.67, "along b": 2.6, "along c": 2.66}, "birefringence_at_long_wavelengths": 0.078, "birefringence_at_589_nm": 0.07, "abbe_number": null, "onset_of_direct_absorption_at_1_per_μm_eV": 2.55, "onset_above_band_gap_eV": 0.39, "onset_of_direct_absorption_at_10_per_μm_eV": 3.7, "direct_absorption_at_589_nm_per_μm": 0, "efficiency_of_an_ideal_solar_cell_0.5_μm_thick_by_direct_absorption_percent": 11.0}, "structure": {"cell": {"a": 3.956, "b": 17.425, "c": 11.784}, "sites": [["Na", "4a", 0, 0.2056, 0], ["La", "4a", 0, 0.1197, 0.3342], ["La", "4a", 0, 0.1343, 0.7048], ["Ga", "4a", 0, 0.4413, 0.5749], ["S", "4a", 0, 0.04, 0.971], ["S", "4a", 0, 0.2906, 0.3339], ["S", "4a", 0, 0.3239, 0.6625], ["S", "4a", 0, 0.3602, 0.0133], ["S", "4a", 0, 0.4949, 0.2434]], "relaxed_in": "r²SCAN", "starting_structure": "a calculated one from the Alexandria database"}, "ground_state": {"method": "r²SCAN", "program": "dft", "energy_above_hull_meV_per_atom": 27, "magnetic_order": "none"}, "notes_on_the_results": {"notes": ["Every transition is moved up by 0.56 eV, which makes the least direct gap 2.28 eV, as in HSE06. The band gap in HSE06 is 2.16 eV, and without phonons nothing is absorbed between the two.", "The transition across r²SCAN's least direct gap, at Γ, is weak: its Kane energy 2|p|²/m is 0.43 eV, as a mean over polarisations (0.00 along a, 1.3 along b and 0.00 along c). The first transition at that point whose mean Kane energy is 1 eV or more lies 0.32 eV higher.", "Some polarisation reaches 1 per μm at 2.34 eV, and at 2.85 eV all of them do, a spread of 0.51 eV. By axis, it is first reached at 2.85 eV along a, 2.34 eV along b and 2.52 eV along c.", "Up to 9 eV, the mean ε₂, smoothed by 0.1 eV, has a peak of 9.4 at 6.1 eV.", "The mean index rises by 0.1810 from 656 to 486 nm, for an Abbe number of 9.1, which doesn't count, since the crystal absorbs at or near those wavelengths.", "Sunlight (AM1.5G) offers 11.4 mA/cm² above the band gap of 2.16 eV, of which a film 500 nm thick on a mirror, with no reflection at its front, absorbs 6.5 by direct transitions. With only the radiative loss of a perfect absorber with that gap, a film's efficiency would be 11.0%."]}, "run_times": {"this_property": ["HSE06 single point with band energies (18 atoms, 24 k-points, bands at 2 k-points): 51 s on 16 vCPUs (Intel Xeon).", "r²SCAN single point with independent-particle optics (18 atoms, 81 k-points, 198 bands, k·p interpolation between the k-points): 5.8 min on 4 vCPUs (Intel Xeon).", "r²SCAN single point with independent-particle optics (18 atoms, 81 k-points, 1 k-point for the optics, 79 empty bands): 2.2 min on 4 vCPUs (Intel Xeon).", "Together these used 45 vCPU-minutes."]}}